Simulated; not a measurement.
{"formula": "P2TeS6", "space_group": "R3", "property": "point defect", "of": {"defect": "S vacancy", "site": ["S", "9b", 0, 0.6828, 0.1427]}, "method": {"name": "r²SCAN+rVV10 supercell at one k-point, searched from several starting structures in PBEsol, corrected for its size, and set against HSE06's band edges", "program": "VASP 6.6.1, with our DFT code for the band edges and the permittivity, and pydefect 0.10.1 for the correction", "known_error": "Seven anion vacancies' levels were 0.6 eV from measured ones on average; formation energies were 0.5 eV off for Schottky and Frenkel pairs, nearly all in halides, and a like calculation of neutral oxygen vacancies was 0.8 eV off."}, "notes": ["Charges from +4 to −2 were calculated, in a supercell of 54 atoms whose images lie 11.4 Å apart. There, at one mean-value k-point, away from Γ, VASP relaxed 13 defect structures with PBEsol, and then, with r²SCAN+rVV10, the best at each charge that the defect held. A relaxation stops, often at its first step in the second functional, once it is predicted to gain under 4 meV more in the first or 8 meV in the second, and that gain is counted. One that runs out of steps may have up to 50 meV left. The size correction (after Kumagai and Oba) uses a static permittivity of 6 to 32 by axis. Of two sites it is on the one that is lowest at a charge of +2, by 0.00 eV in PBEsol. Its other charges were started only there, and on another site its levels may differ.", "The remaining notes are on the crystal's structure and ground state.", "The gap in r²SCAN+rVV10 is typically 20 to 30% too narrow, by our tests.", "With spin–orbit coupling a gap in r²SCAN+rVV10 is usually too narrow, so it needn't be nearer the real one than the gap without."], "caution": "Some of these results are doubtful; see the notes after them.", "structure": {"cell": {"a": 6.141, "c": 19.541}, "sites": [["P", "3a", 0, 0, 0], ["P", "3a", 0, 0, 0.1136], ["Te", "3a", 0, 0, 0.3896], ["S", "9b", 0, 0.6828, 0.1427], ["S", "9b", -0.0084, 0.3126, 0.9712]], "relaxed_in": "r²SCAN+rVV10", "starting_structure": "a guess, made by putting other elements into another crystal's structure, and relaxing or resizing it with learned potentials"}, "values": {"host_band_gap_eV": 1.99, "stable_charges": [2, 0, -1, -2], "transition_levels": [{"charges": "+2/0", "above_valence_band_eV": 0.25, "below_conduction_band_eV": 1.75}, {"charges": "0/-1", "above_valence_band_eV": 0.96, "below_conduction_band_eV": 1.04}, {"charges": "-1/-2", "above_valence_band_eV": 0.98, "below_conduction_band_eV": 1.01}], "formation_energy_with_fermi_level_at_valence_band_top_eV": {"+2": 0.35, "+1": 0.91, "0": 0.85, "-1": 1.8, "-2": 2.78}, "formation_energy_with_fermi_level_in_mid_gap_eV": 0.79, "growth_for_these_energies": {"favours_the_defect": "most", "chemical_potentials_from_elements_at_0_K_eV": {"S": -0.06}, "in_equilibrium_with": ["elemental Te", "solid P₄S₁₀ from the Materials Project"]}, "opposite_growth": {"chemical_potentials_from_elements_at_0_K_eV": {"S": -0.04}, "in_equilibrium_with": ["elemental Te", "solid P₂S₇ from the Materials Project"], "adds_to_formation_energy_eV": 0.01}, "unpaired_electrons": {"+2": 0, "0": 0, "-1": 1, "-2": 0}, "capture_of_a_carrier": {"charge_before": -1, "captures": "electron", "zero_phonon_line_eV": 1.01, "relaxation_energy_eV": 0.53, "mean_phonon_energy_meV": 32, "huang_rhys_factor": 16.4, "classical_barrier_to_nonradiative_capture_eV": 0.11, "emission_peak_if_radiative_eV": 0.49, "emission_width_at_300_K_eV": 0.41}}, "ground_state": {"method": "r²SCAN+rVV10", "program": "our DFT code", "energy_above_hull_meV_per_atom": 0, "magnetic_order": "none"}, "notes_on_the_results": {"notes": ["From another starting structure this defect rearranged the whole cell, so a lower form exists, its energies are upper limits, and its levels may be wrong.", "Aligned by the mean electrostatic potential, HSE06's valence-band top lies 0.21 eV below r²SCAN+rVV10's, and its conduction-band bottom 0.17 eV above r²SCAN+rVV10's, whose gap is 1.62 eV with the supercell's settings. These values leave out spin–orbit coupling, which narrows the ground state's gap by 0.17 eV. Unless it is said below, a deep level stays put while those edges move, so its depth changes by that edge's shift.", "The level (+2/0) takes more than one electron at once (negative U), and there the charge +1 lies 0.31 eV higher.", "At a charge of +2, its nearest P (at first 2.03 Å away) moves about 0.4 Å outwards. At a charge of 0, its nearest P (at first 2.03 Å away) moves about 0.25 Å inwards. At a charge of −1, with one unpaired electron and 74% of the atoms' spin on one Te and one S, its nearest P (at first 2.03 Å away) moves about 0.2 Å inwards. At a charge of −2, its nearest P (at first 2.03 Å away) moves about 0.15 Å inwards.", "At a charge of −1 the defect can capture an electron from the conduction-band bottom, which frees 1.01 eV. The atoms then move, by 4.0 amu^½ Å in mass-weighted distance, and give 0.53 eV to phonons, so the emission peaks at 0.49 eV. Of that relaxation, 0.16 eV is the correction for the cell's size, mostly for the ions' polarisation beyond it. The motion and its forces are only those within the cell. By the forces that set off that motion, the phonons' mean energy is 32 meV, and so the Huang–Rhys factor is 16. That makes the band 0.31 eV wide at half its height in the cold, and 0.41 eV at 300 K. The two states' parabolas cross 0.11 eV up, which is the classical barrier to capture without light. Any error in HSE06's gap passes into these energies. Stiff modes rule the phonons' mean energy, so the Huang–Rhys factor is a lower bound. The electron is taken from its band's edge, though by this method it first traps itself in this crystal, by 0.56 eV, which would lower the zero-phonon line by as much. In our tests in GaN, this method's emission peaks were 0.15 to 0.9 eV too low.", "That near the valence-band top, and at so high a charge, (+2/0) may not lie in the gap at all, given the error of the correction for the cell's size.", "With the Fermi level less than 0.60 eV below the conduction-band bottom its energy is below zero, so it would form until it had pushed the Fermi level back.", "The charge −1 is stable by only 0.01 eV, which is within this method's error, so it may not be stable at all.", "The remark that a lower form exists rests on a run at a charge of −4, beyond the charges that were calculated here. So a further charge may be stable, but that doesn't show a lower form at any of these."]}, "run_times": {"this_property": ["Our DFT code, r²SCAN single point, 2 runs (9 atoms): 8 s (4×4×4 k-mesh) and 14 s (200 k-points) on 4 vCPUs (AMD EPYC).", "Our DFT code, r²SCAN single point with band energies, 3 runs (9 atoms, 4×4×4 k-mesh): from 30 s (bands at 30 k-points) to 37 s (bands at 49 k-points) on 4 vCPUs (Intel Xeon), summing to 1.7 min.", "Our DFT code, HSE06 single point with band energies (9 atoms, 4×4×4 k-mesh, bands at 3 k-points): 92 s on 16 vCPUs (AMD EPYC).", "Our DFT code, r²SCAN single point with band energies (9 atoms, 98 k-points, bands at 4 k-points): 6 s on 4 vCPUs (AMD EPYC).", "Our DFT code, r²SCAN DFPT Γ-point phonons, permittivity and Born charges with their ground state (9 atoms, 81 k-points, further k-points of its own for the field's response): 22 s on 16 vCPUs (AMD EPYC).", "pydefect, finite-size charge corrections, 18 runs: 2 to 3 s each on 4 vCPUs, summing to 38 s.", "Its runs, timed or not, include those on the perfect crystal, and any on an element, but not those behind its hull of competing phases."]}}